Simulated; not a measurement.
{"material": "amorphous Zr₄₂Al₂₃Hf₁₈Si₁₇ oxide", "nominal_atomic_percent": {"Al": 7.97, "Hf": 6.24, "O": 65.34, "Si": 5.89, "Zr": 14.56}, "how_its_cells_were_made": "The learned potential PET-MAD-S 1.6 cooled 6 melts of about 100 atoms (starting temperature 3300 to 3900 K) at 74 to 87 K/ps, with its pressure corrected to DFT's, to 45% of their starting temperature, and then to 300 K in a few ps. VASP, in r²SCAN+rVV10 without spin, then relaxed each glass's atoms and volume at 0 K. Springs kept the hot anions from pairing. So fast a quench leaves more disorder than a real glass has, and the composition may really crystallise or unmix.", "cell": "Number 3 of 6. One cell's values scatter about the glass's.", "atoms_in_the_cell": {"Al": 8, "Hf": 6, "O": 66, "Si": 6, "Zr": 15}, "structure": {"method": "A learned potential's quench, last relaxed in r²SCAN+rVV10 by our DFT code.", "cubic_cell_side_angstrom": 10.873, "positions_angstrom": {"Al": [[6.95, 8.46, 7.27], [10.48, 8.18, 0.69], [3.2, 4.93, 8.35], [0.45, 8.71, 8.46], [1.42, 3.61, 9.74], [3.26, 0.06, 10.64], [2.16, 1.81, 1.43], [10.82, 5.35, 7.68]], "Hf": [[7.46, 1.69, 10.19], [9.26, 10.78, 7.22], [0.6, 5.02, 1.43], [4.85, 3.34, 10.44], [7.06, 2.58, 5.14], [10.23, 4.73, 4.26]], "O": [[9.1, 2.15, 0.54], [8.48, 3.66, 4.31], [6.16, 5.86, 4.38], [0.93, 5.66, 3.27], [10.48, 5.67, 5.99], [8.84, 1.53, 8.65], [7.93, 0.93, 5.89], [4.87, 4.98, 9.11], [2.92, 0.39, 5.71], [10.54, 7.13, 7.93], [6.66, 3.34, 9.39], [3.78, 5.65, 6.82], [2.08, 8.78, 7.71], [3.68, 9.6, 0.75], [0.59, 8.14, 2.18], [10.52, 10.25, 9.03], [3.16, 1.91, 2.98], [3.11, 3.37, 9.37], [3.64, 10.61, 8.99], [6.1, 0.53, 9.34], [3.58, 5.45, 3.73], [0.83, 5.32, 10.18], [8.34, 10.75, 10.67], [6.76, 8.38, 4.17], [5.42, 9.57, 7.35], [6.31, 9.0, 10.63], [7.4, 1.51, 3.32], [5.84, 10.51, 2.64], [2.88, 6.61, 9.14], [1.47, 4.52, 7.99], [8.2, 9.33, 6.1], [9.62, 4.04, 7.9], [0.54, 3.27, 4.77], [10.51, 9.99, 0.99], [0.83, 8.02, 10.17], [5.38, 1.12, 4.81], [0.63, 7.93, 4.83], [1.52, 3.32, 0.72], [3.93, 1.59, 0.59], [6.38, 2.28, 0.98], [2.24, 9.4, 3.58], [1.64, 0.67, 0.09], [6.47, 7.09, 1.5], [2.18, 6.48, 1.02], [7.97, 9.28, 8.52], [3.41, 8.08, 5.58], [8.85, 6.63, 4.15], [10.69, 9.38, 6.78], [6.25, 3.96, 6.42], [0.84, 1.16, 2.54], [5.82, 7.17, 7.91], [0.23, 2.39, 9.35], [4.2, 7.47, 2.46], [9.17, 9.95, 3.51], [10.02, 3.97, 2.29], [10.01, 6.38, 0.98], [5.61, 3.42, 3.67], [7.34, 4.73, 1.65], [7.84, 5.84, 9.51], [4.53, 4.49, 1.05], [8.81, 8.24, 10.84], [4.86, 1.33, 7.31], [3.46, 2.83, 5.59], [10.5, 1.53, 6.88], [7.67, 6.95, 6.34], [0.54, 0.05, 4.84]], "Si": [[5.03, 0.01, 8.27], [7.33, 6.95, 4.68], [7.8, 9.33, 10.16], [1.79, 6.68, 10.33], [4.17, 1.38, 5.87], [10.07, 2.51, 8.08]], "Zr": [[7.47, 10.33, 4.26], [3.86, 7.75, 7.42], [2.24, 7.37, 3.16], [8.22, 3.03, 2.18], [5.3, 5.66, 2.43], [6.57, 5.18, 8.16], [5.3, 8.9, 1.54], [9.86, 7.64, 5.92], [8.04, 6.29, 0.5], [0.28, 10.03, 2.96], [5.18, 1.61, 2.59], [1.79, 9.44, 5.69], [4.48, 4.6, 5.21], [1.6, 1.71, 4.45], [10.45, 0.63, 10.6]]}}, "density": {"method": "The volume that VASP's r²SCAN+rVV10 gave after the learned potential's quench.", "known_error": "It was 4% from the measured density (root mean square) in 45 oxide glasses and dense films.", "g_per_cm3": 5.01}, "thermal_conductivity": {"method": "Calculated by the harmonic theory of Allen and Feldman, in r²SCAN+rVV10 without spin, by our plane-wave PAW DFT code. That relaxed the cell's atoms again at its volume, to 0.003 eV/Å, and found its force constants by perturbation theory, at 500 eV and Γ. They were interpolated to 4×4×4 wavevectors, with the long-ranged forces of the Born charges. A mode's diffusivity sums its couplings to the others by the heat flux, and we gave that sum's delta function a Gaussian's standard deviation of 1.3 meV, which is four spacings of the lower half of the modes. The modes have Bose–Einstein statistics, and the structure is frozen at every temperature. Anharmonicity, the long free paths of sound waves, any electrons' heat and a film's interfaces are left out.", "known_error": "It usually reads low, and it failed its check on films. For about 55 bulk oxide glasses at room temperature, it gave a median 0.8 of the measured value, and 0.65 to 1.1 for eight in ten. About a quarter of those were measured as diffusivities, which we multiplied by our own heat capacities. For 19 oxide and nitride films the median was 0.8 too, but that range was 0.5 to 1.6, and it predicted the changes between one laboratory's films no better than assuming none. In–Zn and In–Ga–Zn oxides read 0.45 to 0.75, and no oxide of Hf or Zr could be checked. Other temperatures are nearly unchecked, and the cold values can be much lower still, as Si₃N₄'s was at 100 K.", "at_300_k_w_per_m_k": 0.842, "along_x_y_and_z_at_300_k_w_per_m_k": [0.838, 0.872, 0.817], "by_temperature_w_per_m_k": {"100 K": 0.396, "150 K": 0.56, "200 K": 0.683, "250 K": 0.775, "300 K": 0.842, "400 K": 0.93, "500 K": 0.98, "600 K": 1.01}}, "dielectric_response": {"method": "Perturbation theory in r²SCAN+rVV10 by our DFT code, on a shifted 2×2×2 mesh, with the ions' part from the harmonic modes at Γ. One soft mode can dominate that part in a cell.", "known_error": "These weren't themselves checked against measurements. In 356 oxide cells both constants were a median 2% above those of a method in VASP, whose static constant erred by about 25% against measured oxides. That one was 1.6 to 1.8 times too high for five of nine films with much La or Zr, and only 0.4 to 0.6 of the four highest measured constants, those of Nb₂O₅, SrTa₂O₆, LaLuO₃ and a bismuth borate.", "electronic_dielectric_constant": 3.65, "static_dielectric_constant": 12.4, "mean_born_charges_e": {"Al": 2.98, "Hf": 4.77, "O": -2.2, "Si": 3.38, "Zr": 4.84}}, "run_times": ["r²SCAN+rVV10 relaxation, perturbation theory with a field and Allen–Feldman sums in our DFT code (101 atoms): 595 s on 16 vCPUs (AMD EPYC)."]}